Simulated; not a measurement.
{"material": "amorphous Ni₄₄Au₃₁B₁₈P₇", "nominal_atomic_percent": {"Au": 31.0, "B": 18.0, "Ni": 44.0, "P": 7.0}, "how_its_cells_were_made": "The learned potential PET-MAD-S 1.6 cooled 6 melts of about 100 atoms (starting temperature 3500 to 3900 K) at 97 to 110 K/ps, with its pressure corrected to DFT's, to 45% of their starting temperature, and then to 300 K in a few ps. VASP, in r²SCAN at one k-point, without spin, then relaxed each glass's atoms and volume at 0 K. So fast a quench leaves more disorder than a real glass has, and the composition may really crystallise or unmix.", "cell": "Number 6 of 6. One cell's values scatter about the glass's.", "atoms_in_the_cell": {"Au": 31, "B": 18, "Ni": 44, "P": 7}, "structure": {"method": "A learned potential's quench, relaxed in r²SCAN by VASP.", "cubic_cell_side_angstrom": 10.893, "positions_angstrom": {"Au": [[8.53, 5.17, 9.16], [0.98, 1.65, 3.21], [1.69, 5.36, 5.55], [4.0, 6.01, 7.16], [1.41, 2.72, 6.99], [10.63, 3.6, 4.7], [10.04, 10.2, 5.39], [3.55, 0.47, 0.41], [0.11, 0.59, 8.33], [9.76, 3.08, 7.83], [6.56, 6.35, 5.94], [1.73, 9.98, 9.9], [1.45, 5.95, 8.48], [2.9, 8.31, 8.06], [1.79, 0.06, 6.13], [5.66, 8.48, 8.83], [6.3, 0.59, 10.45], [6.4, 4.25, 7.64], [10.41, 10.37, 2.44], [8.01, 7.74, 10.16], [5.21, 9.29, 1.12], [0.51, 2.51, 10.46], [1.14, 8.13, 5.95], [10.01, 5.71, 6.98], [6.7, 7.02, 1.62], [6.03, 0.63, 2.57], [10.57, 8.3, 8.2], [6.0, 3.32, 1.44], [8.81, 1.34, 3.84], [7.9, 9.87, 1.36], [4.24, 10.6, 7.65]], "B": [[5.9, 2.62, 6.04], [7.9, 2.11, 8.45], [10.55, 5.43, 1.0], [4.34, 1.7, 8.54], [3.99, 9.11, 4.6], [8.22, 5.83, 2.75], [6.81, 8.43, 5.28], [2.51, 3.37, 10.05], [1.91, 7.63, 3.1], [2.38, 3.43, 2.82], [8.07, 0.29, 5.77], [2.67, 5.8, 0.93], [3.13, 3.95, 6.44], [8.44, 3.31, 4.63], [5.56, 9.79, 4.92], [9.52, 0.29, 0.61], [5.31, 4.22, 9.66], [4.64, 2.25, 4.51]], "Ni": [[6.54, 2.93, 4.11], [0.07, 8.14, 3.52], [3.1, 3.81, 1.08], [9.47, 7.69, 1.52], [8.52, 3.85, 2.74], [7.47, 9.94, 4.21], [0.52, 3.94, 2.04], [4.37, 3.96, 3.24], [4.45, 2.61, 10.31], [4.04, 2.03, 6.51], [6.5, 5.23, 3.51], [8.93, 1.54, 10.11], [5.53, 8.04, 3.77], [2.37, 7.39, 10.57], [8.53, 0.41, 7.73], [8.14, 7.56, 3.84], [4.87, 4.21, 5.53], [9.64, 9.89, 10.06], [3.7, 1.86, 2.64], [8.56, 5.23, 4.82], [3.61, 7.36, 1.89], [3.7, 5.28, 10.08], [2.15, 9.43, 4.02], [6.11, 0.8, 5.29], [10.16, 5.8, 3.02], [0.98, 6.8, 1.55], [2.45, 5.46, 2.94], [6.15, 5.88, 10.1], [8.56, 8.15, 6.27], [6.15, 1.5, 7.83], [9.8, 1.93, 1.55], [3.25, 7.28, 4.59], [2.52, 1.56, 9.1], [8.63, 5.38, 0.81], [3.93, 0.21, 4.48], [10.45, 6.59, 10.27], [7.87, 2.28, 6.22], [6.96, 3.11, 9.87], [6.81, 9.86, 6.73], [2.7, 3.0, 4.72], [4.86, 8.38, 6.23], [3.65, 3.64, 8.32], [1.78, 9.14, 1.62], [1.29, 4.91, 10.79]], "P": [[8.35, 3.2, 0.64], [4.56, 6.07, 3.4], [9.92, 7.0, 4.96], [8.24, 9.19, 8.28], [4.57, 7.27, 10.64], [2.63, 0.01, 2.6], [0.21, 8.48, 0.23]]}}, "density": {"method": "The volume that VASP's r²SCAN gave after the learned potential's quench.", "known_error": "Against 31 measured amorphous metals it was 3% high on average, and its root-mean-square error in a change was 9%.", "g_per_cm3": 11.7}, "resistivity": {"method": "Calculated by the Kubo–Greenwood formula, in r²SCAN without spin, by our plane-wave PAW DFT code, at 500 eV on a shifted 3×3×3 mesh. The formula's delta function is broadened to a half-width of 0.1 eV at 1/e of its height. The conductivity is averaged over the axes. The structure is VASP's relaxed one, with no thermal motion, so the temperature enters only by the Fermi function. Spin–orbit coupling, localisation beyond the cell, and a real sample's impurities, voids and surfaces are left out.", "known_error": "It narrowly missed our bar on 93 measured amorphous metals with under 40% of Mn, Fe and Co. It was about 10% low on average, and the root-mean-square error of the logarithm was 26% (32% among films), against 53% for one constant. By a split made afterwards, the 71 that are based on transition metals give 21% against 28%, with 83% of clearly different pairs in the right order, where our bar is 85%. All ten that measure over 300 µΩ cm came out at 0.4 to 0.7 of that. Only one of the 93 held nitrogen, and none was a boride or phosphide of an early transition metal.", "at_300_k_microohm_cm": 159.0, "at_other_broadenings_microohm_cm": {"0.05 eV": 185.0, "0.2 eV": 151.0, "0.4 eV": 150.0}, "notes_on_the_results": {"cautions": ["Among the checked alloys that were calculated at 100 to 200 µΩ cm, one constant did as well as this method (22%), so a small difference from another such alloy may not be real."]}}, "density_of_states": {"method": "Our sums over the same levels, in r²SCAN without spin, by our plane-wave PAW DFT code, each broadened by exp(−x²/s²) with s = 0.15 eV, and counting both spins.", "known_error": "It wasn't checked against measurements. A measured Sommerfeld coefficient is larger than the bare one, by the electrons' coupling to vibrations and spins.", "at_the_fermi_level_per_ev_and_atom": 0.4}, "run_times": ["r²SCAN ground state and Kubo–Greenwood sums in our DFT code (100 atoms): 239 s on 16 vCPUs (AMD EPYC)."]}